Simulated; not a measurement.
{"formula": "YbCoH3", "space_group": "Pm-3m", "property": "refractive index and optical absorption", "method": {"name": "r²SCAN by independent particles, moved to HSE06's gap, without excitons, local fields, phonons or spin–orbit coupling", "program": "dft", "known_error": "In our test on PbTe, whose gap spin–orbit coupling nearly closes, this method falsely made it a solar cell of 28% efficiency."}, "notes": ["Spin–orbit coupling, which is left out, may change the gap and this spectrum.", "HSE06 can open a false gap in a magnetic chalcogenide, pnictide or intermetallic compound of V, Cr, Fe, Co or Ni that is really a metal, or make a real gap far too wide: in one of our tests three times the measured one.", "The onsets share the error of HSE06's gap. In our tests on 44 magnetic insulators of 3d metals, HSE06 missed the measured gap, mostly an edge of absorption, by 0.7 eV on average, and was usually too wide.", "The remaining notes are on the crystal's structure and ground state.", "r²SCAN binds trivalent Yb too weakly, by about 0.6 eV for each Yb atom beyond its usual error, and divalent YbCl₂ by 0.4, in our tests against measurement.", "r²SCAN puts ytterbium's filled 4f states too high, so the real gap may be much wider than r²SCAN's.", "The ground state's two gaps alone don't show whether spin–orbit coupling has inverted the bands.", "With spin–orbit coupling a gap in r²SCAN is usually too narrow, unless the bands are inverted, so it needn't be nearer the real one than the gap without.", "r²SCAN can choose the wrong magnetic order, or give one to a crystal that really has none.", "r²SCAN puts the magnetic metals Cr, Fe and Co too low in energy beside many of their compounds, so this crystal's energy above the hull may be too high."], "caution": "Some of these results are doubtful; see the notes after them.", "values": {"refractive_index_at_long_wavelengths": 2.81, "electronic_permittivity": 7.87, "refractive_index_at_589_nm": 3.09, "abbe_number": null, "onset_of_direct_absorption_at_1_per_μm_eV": 2.74, "onset_above_band_gap_eV": 0.05, "onset_of_direct_absorption_at_10_per_μm_eV": 2.83, "direct_absorption_at_589_nm_per_μm": 0, "efficiency_of_an_ideal_solar_cell_0.5_μm_thick_by_direct_absorption_percent": 8.2}, "structure": {"cell": {"a": 3.506}, "sites": [["Yb", "1a", 0, 0, 0], ["Co", "1b", 0.5, 0.5, 0.5], ["H", "3c", 0, 0.5, 0.5]], "relaxed_in": "r²SCAN", "starting_structure": "a guess, made by putting other elements into a known structure and scaling its cell"}, "ground_state": {"method": "r²SCAN", "program": "dft", "energy_above_hull_meV_per_atom": 2, "magnetic_order": "antiferromagnetic"}, "notes_on_the_results": {"notes": ["Spin–orbit coupling takes much of r²SCAN's gap, so this spectrum, which lacks it, may be far from the real one.", "Every transition is moved up by 2.39 eV, which makes the least direct gap 2.69 eV, as in HSE06. That is also its band gap.", "The transition across r²SCAN's least direct gap is forbidden or nearly so: its Kane energy 2|p|²/m is under 0.01 eV. No transition at that point up to 3.0 eV higher has a mean Kane energy of 1 eV.", "Up to 10 eV, the mean ε₂, smoothed by 0.1 eV, has peaks of 9.5 at 3.0 eV, 7.5 at 3.8 eV, 17 at 5.4 eV and 10 at 6.7 eV.", "The index rises by 0.3814 from 656 to 486 nm, for an Abbe number of 5.5, which doesn't count, since the crystal absorbs at or near those wavelengths.", "Sunlight (AM1.5G) offers 4.1 mA/cm² above the band gap of 2.69 eV, of which a film 500 nm thick on a mirror, with no reflection at its front, absorbs 3.8. With only the radiative loss of a perfect absorber with that gap, a film's efficiency would be 8.2%. That is as uncertain as the absorption near the edge.", "The shift exceeds the gap that it corrects, so the strength of the absorption near the edge is uncertain. Where that absorption is strong, the index is uncertain too, even at long wavelengths. In a magnet one shift for all transitions is crude, and those within an ion's own shell, which colour many such crystals, are missing. r²SCAN misplaces the f levels of Yb, so the transitions from or to them are unreliable."]}, "run_times": {"this_property": ["HSE06 single point with band energies (10 atoms, 5×5×5 k-mesh, bands at 4 k-points, spin-polarised): 50 s on 16 vCPUs (AMD EPYC).", "r²SCAN single point with independent-particle optics, 2 runs (10 atoms, 432 k-points, spin-polarised): 20 s (1 k-point for the optics, 32 empty bands) and 4.4 min (44 empty bands, k·p interpolation between the k-points) on 4 vCPUs (Intel Xeon).", "Together these used 32 vCPU-minutes."]}}